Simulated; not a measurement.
{"material": "monolayer PtSe₂ on Al(111)", "family": "contacts to monolayer semiconductors", "design": {"channel": "PtSe2", "contact": "Al", "face": null}, "system": "monolayer PtSe₂ on Al(111)", "channel": "PtSe₂", "contact": "Al", "contact_structure": "fcc", "contact_face": "(111)", "method": "One unstrained sheet on a slab of the contact, relaxed in r²SCAN+rVV10 by our DFT code, with 0.1 eV of Gaussian smearing, from a structure that the learned potential PET-MAD had chosen and relaxed. The Fermi level and the electrostatic potential are from r²SCAN+rVV10 single points in our DFT code. The work of separation is from r²SCAN+rVV10 single points on the whole and its two parts, in our DFT code. The free sheet's HSE06 band edges, from our DFT code, with corrections for spin–orbit coupling and the k-mesh from r²SCAN+rVV10 in VASP 6.6.1 (our patched build), are placed by the electrostatic potential at the sheet's innermost atoms. The values are the cells' weighted mean. The sheet can shift the work function even of this contact's underside, so that is taken from a single point on each bare slab, with the contact's atoms left in place, in r²SCAN+rVV10 in our DFT code. The change in the vacuum level is counted from that bare underside too, so it includes any change that the sheet makes by moving the contact's top atoms.", "check_against_measurements": {"summary": "Against published spectra of 18 monolayers on clean conductors (such as those of Bruix et al.), hole barriers were 0.20 eV off (root mean square, and 0.64 at worst), and the change from one channel to another 0.13 eV off, while three monolayer transistors' electron barriers (Xing et al. and Liu et al.) were 0.16 to 0.63 eV under the calculated ones. The change from one contact to another is much less sure: in those spectra it was 0.23 eV off, no better than predicting no change (0.20), and in devices, mostly of thicker flakes that were calculated as one sheet, it was 0.34 eV off against 0.42, a gain that rests on one laboratory's series, with only 5 of 14 large calculated changes measured at half their size or more. One more measured contact gave no result, as its relaxation didn't settle. A later comparison, with one spectrum each of MoSSe, WSSe, PtTe₂, phosphorene, arsenene and PbI₂ (such as that of Sakano et al.), was worse: their hole barriers were 0.38 eV off (0.73 for phosphorene), and a change of channel 0.41 eV, against 0.73 for predicting none. Beyond those, only the dichalcogenides of Mo and W, PtSe₂, InSe and GaSe were compared. The other properties, the metallic compounds and most of the other contacts weren't.", "properties": {"electron barrier": {"bar": "missed, with an error of 0.23 eV in a change of contact in spectra, against 0.20 for predicting no change, though it met the bar in devices and, over all the spectra, for a change of channel", "least_change_taken_as_resolved": "0.45 eV"}, "hole barrier": {"bar": "missed, with an error of 0.23 eV in a change of contact in spectra, against 0.20 for predicting no change, though it met the bar in devices and, over all the spectra, for a change of channel", "least_change_taken_as_resolved": "0.45 eV"}}, "failed": {"a barrier's change between two contacts, against spectra": "an error in a change of 0.23 eV, against a bar of 0.40 and 0.20 for predicting no change, though it beat that against devices"}}, "limits": "This is an ideal, clean and static contact to an undoped sheet, unlike a metal that is evaporated straight onto one. The free sheet's edges are moved rigidly, which leaves out the contact's screening of the gap and the mixing of their states. Barriers read from transistors can be far lower. Only pure Fe, Co and Ni have spin, and no charge density wave is looked for, though a contact's free top layer can relax into one. A thin slab's work function and the change in its vacuum level swing with its thickness, and the sheet can settle differently on each slab. Here the two slabs' changes are 0.01 eV apart (0.3% of the work function).", "caution": "Some of these results are doubtful; see the notes after them.", "definitions": "The electron barrier is the sheet's conduction edge less the Fermi level, and the hole barrier the Fermi level less its valence edge. The spacing is between the two facing planes of atoms. The work of separation parts the two without letting either relax.", "free_sheet": {"structure": "1T", "lattice_A": [3.684, 3.684], "ionisation_energy_eV": 5.874, "electron_affinity_eV": 4.133}, "values": {"electron_barrier_eV": null, "hole_barrier_eV": null, "work_function_of_slab_underside_eV": 4.152, "vacuum_level_change_on_adding_sheet_eV": 0.676, "rigid_work_of_separation_J_per_m2": 0.676, "spacing_between_outer_planes_A": 2.581}, "cells": [{"contact_thickness": "4 planes", "contact_strains": [-0.0023, -0.0023], "area_A2": 82.29, "weight": 0.5, "values": {"electron_barrier_eV": null, "hole_barrier_eV": null, "work_function_of_slab_underside_eV": 4.104, "vacuum_level_change_on_adding_sheet_eV": 0.671, "rigid_work_of_separation_J_per_m2": 0.75, "spacing_between_outer_planes_A": 2.537}, "largest_force_eV_per_A": 0.021, "structure_from_learned_potential": {"cell_A": [[-1.842, 9.572, 0.0], [-7.369, -6.382, 0.0], [0.0, 0.0, 26.369]], "symbols": ["Pt", "Se", "Se", "Pt", "Se", "Se", "Pt", "Se", "Se", "Pt", "Se", "Se", "Pt", "Se", "Se", "Pt", "Se", "Se", "Pt", "Se", "Se", "Al", "Al", "Al", "Al", "Al", "Al", "Al", "Al", "Al", "Al", "Al", "Al", "Al", "Al", "Al", "Al", "Al", "Al", "Al", "Al", "Al", "Al", "Al", "Al", "Al", "Al", "Al", "Al", "Al", "Al", "Al", "Al", "Al", "Al", "Al", "Al", "Al", "Al", "Al", "Al", "Al", "Al", "Al", "Al", "Al", "Al", "Al", "Al"], "positions_A": [[-14.719, 0.002, 17.957], [-14.737, 2.138, 19.287], [-12.882, 1.035, 16.619], [-16.595, 3.193, 17.958], [-16.608, 5.317, 19.306], [-14.708, 4.297, 16.621], [-12.894, 3.22, 17.959], [-12.886, 5.31, 19.368], [-11.057, 4.327, 16.623], [-14.737, 6.384, 18.022], [-14.758, 8.523, 19.367], [-12.894, 7.457, 16.731], [-9.209, 3.202, 17.927], [-9.184, 5.312, 19.308], [-7.315, 4.24, 16.62], [-11.042, 6.398, 18.023], [-11.039, 8.537, 19.369], [-9.253, 7.467, 16.621], [-12.902, 9.59, 18.023], [-12.891, 11.742, 19.308], [-11.103, 10.615, 16.621], [-0.004, 0.002, 13.852], [-0.904, 4.769, 14.064], [-1.862, 2.096, 14.048], [-2.765, -0.537, 13.906], [-3.68, -3.156, 14.061], [-2.728, 6.922, 14.045], [-3.688, 4.263, 14.107], [-4.641, 1.595, 14.064], [-5.531, -1.06, 13.908], [-6.461, -3.716, 13.905], [-6.475, 3.761, 14.046], [-7.367, 1.074, 13.902], [-7.676, 2.659, 11.634], [-6.755, -2.127, 11.634], [-0.307, 1.595, 11.634], [-1.228, -1.064, 11.634], [-3.992, 5.85, 11.634], [-1.228, 6.382, 11.634], [-2.149, 3.723, 11.634], [-3.07, 1.064, 11.634], [-3.992, -1.595, 11.634], [-4.913, -4.254, 11.634], [-4.913, 3.191, 11.634], [-5.834, 0.532, 11.634], [-6.141, 2.127, 9.325], [-5.22, -2.659, 9.325], [-7.983, 4.254, 9.325], [-1.535, 7.977, 9.325], [-2.456, 5.318, 9.325], [-7.062, -0.532, 9.325], [-0.614, 3.191, 9.325], [-1.535, 0.532, 9.325], [-2.456, -2.127, 9.325], [-5.22, 4.786, 9.325], [-3.377, 2.659, 9.325], [-4.298, 0.0, 9.325], [-4.606, 1.595, 7.0], [-5.527, 6.382, 7.0], [-6.448, 3.723, 7.0], [-7.369, 1.064, 7.0], [-0.921, 4.786, 7.0], [-5.527, -1.064, 7.0], [-6.448, -3.723, 7.0], [0.0, 0.0, 7.0], [-2.763, 6.913, 7.0], [-3.684, 4.254, 7.0], [-1.842, 2.127, 7.0], [-2.763, -0.532, 7.0]]}, "structure_after_dft": {"cell_A": [[-1.842, 9.572, 0.0], [-7.369, -6.382, 0.0], [0.0, 0.0, 26.369]], "symbols": ["Pt", "Se", "Se", "Pt", "Se", "Se", "Pt", "Se", "Se", "Pt", "Se", "Se", "Pt", "Se", "Se", "Pt", "Se", "Se", "Pt", "Se", "Se", "Al", "Al", "Al", "Al", "Al", "Al", "Al", "Al", "Al", "Al", "Al", "Al", "Al", "Al", "Al", "Al", "Al", "Al", "Al", "Al", "Al", "Al", "Al", "Al", "Al", "Al", "Al", "Al", "Al", "Al", "Al", "Al", "Al", "Al", "Al", "Al", "Al", "Al", "Al", "Al", "Al", "Al", "Al", "Al", "Al", "Al", "Al", "Al"], "positions_A": [[-14.721, 0.008, 17.869], [-14.733, 2.142, 19.181], [-12.888, 1.042, 16.498], [-16.588, 3.199, 17.87], [-16.599, 5.329, 19.194], [-14.702, 4.292, 16.504], [-12.891, 3.22, 17.871], [-12.883, 5.319, 19.248], [-11.056, 4.31, 16.504], [-14.735, 6.39, 17.914], [-14.752, 8.525, 19.244], [-12.892, 7.46, 16.622], [-9.207, 3.206, 17.83], [-9.191, 5.316, 19.194], [-7.328, 4.256, 16.5], [-11.042, 6.4, 17.914], [-11.04, 8.54, 19.245], [-9.242, 7.477, 16.502], [-12.898, 9.593, 17.911], [-12.884, 11.735, 19.193], [-11.079, 10.626, 16.498], [-0.0, 0.0, 13.866], [-0.914, 4.774, 14.03], [-1.847, 2.107, 14.012], [-2.758, -0.539, 13.93], [-3.676, -3.178, 14.03], [-2.743, 6.92, 14.01], [-3.684, 4.256, 14.055], [-4.62, 1.597, 14.03], [-5.526, -1.063, 13.94], [-6.457, -3.723, 13.93], [-6.463, 3.738, 14.011], [-7.364, 1.072, 13.929], [-7.676, 2.659, 11.648], [-6.755, -2.127, 11.648], [-0.307, 1.595, 11.648], [-1.228, -1.064, 11.648], [-3.992, 5.85, 11.648], [-1.228, 6.382, 11.648], [-2.149, 3.723, 11.648], [-3.07, 1.064, 11.648], [-3.992, -1.595, 11.648], [-4.913, -4.254, 11.648], [-4.913, 3.191, 11.648], [-5.834, 0.532, 11.648], [-6.141, 2.127, 9.405], [-5.22, -2.659, 9.405], [-7.983, 4.254, 9.405], [-1.535, 7.977, 9.405], [-2.456, 5.318, 9.405], [-7.062, -0.532, 9.405], [-0.614, 3.191, 9.405], [-1.535, 0.532, 9.405], [-2.456, -2.127, 9.405], [-5.22, 4.786, 9.405], [-3.377, 2.659, 9.405], [-4.298, 0.0, 9.405], [-4.606, 1.595, 7.107], [-5.527, 6.382, 7.107], [-6.448, 3.723, 7.107], [-7.369, 1.064, 7.107], [-0.921, 4.786, 7.107], [-5.527, -1.064, 7.107], [-6.448, -3.723, 7.107], [0.0, 0.0, 7.107], [-2.763, 6.913, 7.107], [-3.684, 4.254, 7.107], [-1.842, 2.127, 7.107], [-2.763, -0.532, 7.107]]}}, {"contact_thickness": "5 planes", "contact_strains": [-0.0023, -0.0023], "area_A2": 82.29, "weight": 0.5, "values": {"electron_barrier_eV": null, "hole_barrier_eV": null, "work_function_of_slab_underside_eV": 4.201, "vacuum_level_change_on_adding_sheet_eV": 0.682, "rigid_work_of_separation_J_per_m2": 0.602, "spacing_between_outer_planes_A": 2.625}, "largest_force_eV_per_A": 0.039, "structure_from_learned_potential": {"cell_A": [[-1.842, 9.572, 0.0], [-7.369, -6.382, 0.0], [0.0, 0.0, 28.696]], "symbols": ["Pt", "Se", "Se", "Pt", "Se", "Se", "Pt", "Se", "Se", "Pt", "Se", "Se", "Pt", "Se", "Se", "Pt", "Se", "Se", "Pt", "Se", "Se", "Al", "Al", "Al", "Al", "Al", "Al", "Al", "Al", "Al", "Al", "Al", "Al", "Al", "Al", "Al", "Al", "Al", "Al", "Al", "Al", "Al", "Al", "Al", "Al", "Al", "Al", "Al", "Al", "Al", "Al", "Al", "Al", "Al", "Al", "Al", "Al", "Al", "Al", "Al", "Al", "Al", "Al", "Al", "Al", "Al", "Al", "Al", "Al", "Al", "Al", "Al", "Al", "Al", "Al", "Al", "Al", "Al", "Al", "Al", "Al"], "positions_A": [[-9.2, -3.177, 20.35], [-9.198, -1.039, 21.696], [-7.411, -2.106, 18.95], [-11.06, 0.015, 20.349], [-11.049, 2.168, 21.634], [-9.26, 1.04, 18.948], [-7.384, 0.001, 20.287], [-7.398, 2.125, 21.634], [-5.498, 1.105, 18.95], [-9.209, 3.2, 20.254], [-9.185, 5.308, 21.634], [-7.316, 4.239, 18.948], [-3.684, 0.028, 20.286], [-3.676, 2.117, 21.695], [-1.846, 1.134, 18.949], [-5.526, 3.191, 20.349], [-5.546, 5.331, 21.694], [-3.684, 4.264, 19.057], [-7.351, 6.382, 20.286], [-7.368, 8.518, 21.616], [-5.513, 7.414, 18.947], [-0.004, 0.002, 16.176], [-0.905, 4.77, 16.391], [-1.863, 2.096, 16.372], [-2.765, -0.539, 16.224], [-3.683, -3.157, 16.388], [-2.729, 6.921, 16.369], [-3.69, 4.262, 16.429], [-4.639, 1.593, 16.389], [-5.532, -1.06, 16.225], [-6.464, -3.716, 16.223], [-6.475, 3.76, 16.37], [-7.367, 1.074, 16.222], [-7.676, 2.659, 13.959], [-6.755, -2.127, 13.959], [-0.307, 1.595, 13.959], [-1.228, -1.064, 13.959], [-3.992, 5.85, 13.959], [-1.228, 6.382, 13.959], [-2.149, 3.723, 13.959], [-3.07, 1.064, 13.959], [-3.992, -1.595, 13.959], [-4.913, -4.254, 13.959], [-4.913, 3.191, 13.959], [-5.834, 0.532, 13.959], [-6.141, 2.127, 11.642], [-5.22, -2.659, 11.642], [-7.983, 4.254, 11.642], [-1.535, 7.977, 11.642], [-2.456, 5.318, 11.642], [-7.062, -0.532, 11.642], [-0.614, 3.191, 11.642], [-1.535, 0.532, 11.642], [-2.456, -2.127, 11.642], [-5.22, 4.786, 11.642], [-3.377, 2.659, 11.642], [-4.298, 0.0, 11.642], [-4.606, 1.595, 9.329], [-5.527, 6.382, 9.329], [-6.448, 3.723, 9.329], [-7.369, 1.064, 9.329], [-0.921, 4.786, 9.329], [-5.527, -1.064, 9.329], [-6.448, -3.723, 9.329], [0.0, 0.0, 9.329], [-2.763, 6.913, 9.329], [-3.684, 4.254, 9.329], [-1.842, 2.127, 9.329], [-2.763, -0.532, 9.329], [-3.07, 1.064, 7.0], [-3.992, 5.85, 7.0], [-4.913, 3.191, 7.0], [-5.834, 0.532, 7.0], [-6.755, -2.127, 7.0], [-3.992, -1.595, 7.0], [-4.913, -4.254, 7.0], [-7.676, 2.659, 7.0], [-1.228, 6.382, 7.0], [-2.149, 3.723, 7.0], [-0.307, 1.595, 7.0], [-1.228, -1.064, 7.0]]}, "structure_after_dft": {"cell_A": [[-1.842, 9.572, 0.0], [-7.369, -6.382, 0.0], [0.0, 0.0, 28.696]], "symbols": ["Pt", "Se", "Se", "Pt", "Se", "Se", "Pt", "Se", "Se", "Pt", "Se", "Se", "Pt", "Se", "Se", "Pt", "Se", "Se", "Pt", "Se", "Se", "Al", "Al", "Al", "Al", "Al", "Al", "Al", "Al", "Al", "Al", "Al", "Al", "Al", "Al", "Al", "Al", "Al", "Al", "Al", "Al", "Al", "Al", "Al", "Al", "Al", "Al", "Al", "Al", "Al", "Al", "Al", "Al", "Al", "Al", "Al", "Al", "Al", "Al", "Al", "Al", "Al", "Al", "Al", "Al", "Al", "Al", "Al", "Al", "Al", "Al", "Al", "Al", "Al", "Al", "Al", "Al", "Al", "Al", "Al", "Al"], "positions_A": [[-9.207, -3.176, 20.312], [-9.206, -1.038, 21.647], [-7.412, -2.101, 18.918], [-11.061, 0.01, 20.311], [-11.047, 2.158, 21.598], [-9.25, 1.046, 18.914], [-7.381, 0.006, 20.264], [-7.392, 2.13, 21.599], [-5.49, 1.1, 18.917], [-9.211, 3.199, 20.232], [-9.195, 5.31, 21.599], [-7.328, 4.241, 18.914], [-3.681, 0.019, 20.264], [-3.674, 2.122, 21.648], [-1.845, 1.12, 18.916], [-5.524, 3.192, 20.312], [-5.545, 5.324, 21.646], [-3.685, 4.262, 19.009], [-7.362, 6.381, 20.264], [-7.369, 8.517, 21.579], [-5.52, 7.408, 18.916], [0.001, 0.0, 16.206], [-0.911, 4.781, 16.361], [-1.844, 2.109, 16.333], [-2.761, -0.538, 16.246], [-3.683, -3.182, 16.359], [-2.745, 6.918, 16.329], [-3.683, 4.253, 16.394], [-4.613, 1.589, 16.361], [-5.525, -1.064, 16.248], [-6.451, -3.72, 16.244], [-6.459, 3.734, 16.33], [-7.363, 1.068, 16.245], [-7.676, 2.659, 13.958], [-6.755, -2.127, 13.958], [-0.307, 1.595, 13.958], [-1.228, -1.064, 13.958], [-3.992, 5.85, 13.958], [-1.228, 6.382, 13.958], [-2.149, 3.723, 13.958], [-3.07, 1.064, 13.958], [-3.992, -1.595, 13.958], [-4.913, -4.254, 13.958], [-4.913, 3.191, 13.958], [-5.834, 0.532, 13.958], [-6.141, 2.127, 11.659], [-5.22, -2.659, 11.659], [-7.983, 4.254, 11.659], [-1.535, 7.977, 11.659], [-2.456, 5.318, 11.659], [-7.062, -0.532, 11.659], [-0.614, 3.191, 11.659], [-1.535, 0.532, 11.659], [-2.456, -2.127, 11.659], [-5.22, 4.786, 11.659], [-3.377, 2.659, 11.659], [-4.298, 0.0, 11.659], [-4.606, 1.595, 9.363], [-5.527, 6.382, 9.363], [-6.448, 3.723, 9.363], [-7.369, 1.064, 9.363], [-0.921, 4.786, 9.363], [-5.527, -1.064, 9.363], [-6.448, -3.723, 9.363], [0.0, 0.0, 9.363], [-2.763, 6.913, 9.363], [-3.684, 4.254, 9.363], [-1.842, 2.127, 9.363], [-2.763, -0.532, 9.363], [-3.07, 1.064, 7.028], [-3.992, 5.85, 7.028], [-4.913, 3.191, 7.028], [-5.834, 0.532, 7.028], [-6.755, -2.127, 7.028], [-3.992, -1.595, 7.028], [-4.913, -4.254, 7.028], [-7.676, 2.659, 7.028], [-1.228, 6.382, 7.028], [-2.149, 3.723, 7.028], [-0.307, 1.595, 7.028], [-1.228, -1.064, 7.028]]}}], "notes_on_the_results": {"why_null": "Values of electron_barrier_eV and hole_barrier_eV that aren't known to be sound are left out.", "notes": ["some of the sheet's atoms lie about a bond's length from the contact's, so mixed states may lie in its gap"]}, "run_times": ["starting structure from the learned potential PET-MAD, 2 runs (69 to 81 atoms): 40 to 46 s each on 16 vCPUs (AMD EPYC).", "r²SCAN+rVV10 relaxation in our DFT code, 2 runs (69 to 81 atoms): 115 to 186 s each on 16 vCPUs (AMD EPYC, Intel Xeon).", "r²SCAN+rVV10 single point in our DFT code, 2 runs (69 to 81 atoms): 103 to 108 s each on 60 vCPUs (AMD EPYC).", "r²SCAN+rVV10 single points on the whole and its two parts in our DFT code, 2 runs (69 to 81 atoms): 57 to 83 s each on 16 vCPUs (AMD EPYC).", "single point in r²SCAN+rVV10, in our DFT code, 2 runs (48 to 60 atoms): 53 to 95 s each on 16 vCPUs (Intel Xeon)."]}